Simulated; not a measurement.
{"formula": "Sc2Rh4Pt2B", "space_group": "I4/mmm", "property": "electric field gradients and quadrupole couplings", "method": {"name": "r²SCAN", "program": "dft", "known_error": "These runs use's own PAW data, which differ from the ground state's."}, "notes": ["The gradients are for atoms at rest. Vzz is the tensor's principal value of largest size. A coupling is the size of eQVzz/h, for the isotope's tabulated quadrupole moment Q (Stone, IAEA, INDC(NDS)-0833, 2021).", "Spin–orbit coupling is left out, which can move the gradients at and beside Pt. In our tests it moved some heavy elements' by next to nothing, and Bi's in Bi₂Se₃ by over half.", "We haven't compared a gradient at Pt with measurement, so the known error doesn't cover it."], "caution": "Some of these results are doubtful; see the notes after them.", "structure": {"cell": {"a": 5.69, "c": 7.975}, "sites": [["Sc", "4d", 0, 0.5, 0.25], ["Rh", "8h", 0.2566, 0.2566, 0], ["Pt", "4e", 0, 0, 0.2601], ["B", "2a", 0, 0, 0]], "relaxed_in": "r²SCAN", "starting_structure": "a calculated one from the Alexandria database"}, "values": {"sites": {"Sc": {"Vzz_1e21_V_per_m2": 0.13, "asymmetry": 0.0, "isotope": "45Sc", "quadrupole_coupling_size_MHz": 0.707, "highest_NQR_line_MHz": 0.152}, "Rh": {"Vzz_1e21_V_per_m2": -2.65, "asymmetry": 0.62}, "Pt": {"Vzz_1e21_V_per_m2": -10.7, "asymmetry": 0.0, "Vzz_axis": "along c (towards a neighbouring B)"}, "B": {"Vzz_1e21_V_per_m2": 0.17, "asymmetry": 0.0, "isotope": "11B", "quadrupole_coupling_size_MHz": 0.167, "highest_NQR_line_MHz": 0.084}}}, "ground_state": {"method": "r²SCAN", "program": "dft", "energy_above_hull_meV_per_atom": 0, "magnetic_order": "none"}, "notes_on_the_results": {"notes": ["By Löwdin's projections in the DFT code, Pt's d orbitals hold 8.87 electrons, and dxy + dx²−y² − (dxz + dyz)/2 − dz² is +0.20, with z along the axis of Vzz. These counts move charge from anions to cations, so they compare only between sites with like neighbours, and to about 0.03 electron. A positive imbalance makes Vzz more positive, but uneven p orbitals, which aren't counted, often outweigh it.", "The gradient at Pt is what is left of large parts that cancel.", "At Sc, Rh and B, a coarser mesh of k-points may change the gradient by up to a quarter, or by 0.04 × 10²¹ V/m² where it is small."]}, "run_times": {"this_property": ["r²SCAN single point with electric field gradients (9 atoms, 15×15×15 k-mesh): 52 s on 4 vCPUs (Intel Xeon).", "r²SCAN single point with electric field gradients on a coarser k-mesh as a check (9 atoms, 11×11×11 k-mesh): 2.4 min on 4 vCPUs (Intel Xeon).", "r²SCAN single point (9 atoms, 9×9×9 k-mesh): 16 s on 4 vCPUs (AMD EPYC).", "Together these used 14 vCPU-minutes."]}}